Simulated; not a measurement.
{"series": "Molecular crystals with B bonded to H, N, and no metal", "what_changes": "the molecule", "about": "These values are gathered from the members' own records, and the series may have further members that aren't given here. A pair of members is compared in the methods that have both. The methods disagree on it if two put it in opposite orders, each by more than any stated margin, and it's otherwise too close to tell if one is within that margin. Signs are counted likewise. A percentage is null where the mean size is within the margin. Agreement between methods doesn't show that they're right.", "quantities": [{"quantity": "the static energy of sublimation, in kJ/mol", "methods_and_checks": ["Plane-wave PAW DFT in VASP 6.6.1, at 520 eV, without spin–orbit coupling. rev-vdW-DF2 relaxed the crystal, with its cell and in its starting symmetry unless a mode at Γ proved clearly unstable, and the free molecule. r²SCAN-D4, r²SCAN+rVV10 and, in all but the dearest crystals, PBE0-D4 are single points on those structures. The compound is taken to stay this crystal and to evaporate whole: melting, other crystal forms, the loss of a ligand and decomposition weren't calculated, so a value doesn't show that it can be sublimed. In a check against measurements, rev-vdW-DF2 met our marks for enthalpies and temperatures, but missed our mark for changes between like compounds. They're mostly halides, carbonyls, cyclopentadienyls and β-diketonates, with no amide or alkoxide. Some vibrations, single points and gases' shapes were redone after its first scores. On 69 measured crystals the enthalpy's mean error was 13% in rev-vdW-DF2, 13% in r²SCAN-D4, 19% in r²SCAN+rVV10 and 11% in PBE0-D4, with biases of +8%, +3%, +17% and +3%. Part of that is the measurements', as two of one compound differ by 13% on average, in the 39 that have several. In rev-vdW-DF2 the change between 92 like pairs was off by 14 kJ/mol (81% of its mean size), with the right sign in 40 of the 53 changes of 10 kJ/mol or more. On 29, the kelvins at which a measured pressure is reached were off by 8%, 12%, 8% and 12%, in that order of methods, and the pressures by a mean 1.0, 1.6, 1.0 and 1.7 powers of ten. For the 16 metal-organics, hypothetical packings included, log10 of the calculated pressure over the measured one averaged +1.2, +1.9, +0.1 and +2.4, and 9 M(acac)3's entropies of sublimation were 12 to 20% too high, which r²SCAN+rVV10's high enthalpies offset. Hypothetical packings were off by 24% in 25 enthalpies and 15% in 6 temperatures, in rev-vdW-DF2. The worst temperature, ZrBr4's, was off by -44%."], "members": [{"member": "CH8BN ([BH3-][NH2+]C) in Pnma, COD 4103909", "rev-vdW-DF2": 93.2, "r²SCAN-D4": 88.2, "r²SCAN+rVV10": 92.8, "PBE0-D4": 87.3}, {"member": "C2H10BN ([BH3-][NH+](C)C) in P2_1/c, COD 4103910", "rev-vdW-DF2": 83.6, "r²SCAN-D4": 77.2, "r²SCAN+rVV10": 81.7, "PBE0-D4": 77.7}, {"member": "C3H12BN ([BH3-][N+](C)(C)C) in R3m, COD 4103911", "rev-vdW-DF2": 74.3, "r²SCAN-D4": 68.2, "r²SCAN+rVV10": 74.6, "PBE0-D4": 65.4}, {"member": "C3H12BN ([BH3-][NH2+]CCC) in P2_1/c, COD 2221937", "rev-vdW-DF2": 100.5, "r²SCAN-D4": 92.3, "r²SCAN+rVV10": 98.2, "PBE0-D4": 91.7}, {"member": "B3N3H6 (B1NBNBN1) in P4_32_12, COD 1535366", "rev-vdW-DF2": 54.3, "r²SCAN-D4": 52.1, "r²SCAN+rVV10": 57.6, "PBE0-D4": 49.2}, {"member": "B3N3H12 ([BH2-]1[NH2+][BH2-][NH2+][BH2-][NH2+]1) in Pbcm, COD 4331381", "rev-vdW-DF2": 123.4, "r²SCAN-D4": 116.3, "r²SCAN+rVV10": 122.9, "PBE0-D4": 116.0}, {"member": "C4H16B2N2 (C[N+]1(C)[BH2-][N+](C)(C)[BH2-]1) in P-1, COD 4114004", "rev-vdW-DF2": 73.4, "r²SCAN-D4": 65.5, "r²SCAN+rVV10": 74.1, "PBE0-D4": 62.6}, {"member": "C7H16BN ([BH3-][N+]12CCC(CC1)CC2) in P2_13, COD 7005374", "rev-vdW-DF2": 96.8, "r²SCAN-D4": 86.3, "r²SCAN+rVV10": 96.2, "PBE0-D4": 84.1}, {"member": "C9H20BN ([BH3-][N+]12CCCCC1CCCC2) in Pnma, COD 2010244", "note": "One k-point may be too few for the crystal's vibrations (its gap is 5.6 eV, and their cell has forces of up to 0.05 eV/Å), so the entropy and its lowest modes are less sure.", "rev-vdW-DF2": 98.8, "r²SCAN-D4": 87.8, "r²SCAN+rVV10": 99.5, "PBE0-D4": 84.4}, {"member": "C8H24B2N2 (CC(C)(C)[NH+]1[BH2-][NH+](C(C)(C)C)[BH2-]1) in Pbca, COD 4083707", "rev-vdW-DF2": 98.9, "r²SCAN-D4": 85.1, "r²SCAN+rVV10": 97.3, "PBE0-D4": 80.6}], "agreement": {"margin": 2.0, "all methods": {"on_each_member's_sign": {"agree": 10, "disagree": 0}, "on_each_pair's_order": {"agree": 35, "disagree": 4, "too_close_to_tell": 6}}, "r²SCAN-D4 against rev-vdW-DF2": {"on_each_member's_sign": {"agree": 10, "disagree": 0}, "on_each_pair's_order": {"agree": 36, "disagree": 1, "too_close_to_tell": 8}, "mean_difference": -7.82, "mean_absolute_difference_as_percent_of_the_mean_size": 8.7, "mean_absolute_difference_in_changes_between_members_as_percent_of_their_mean_size": 17.7}, "r²SCAN+rVV10 against rev-vdW-DF2": {"on_each_member's_sign": {"agree": 10, "disagree": 0}, "on_each_pair's_order": {"agree": 38, "disagree": 0, "too_close_to_tell": 7}, "mean_difference": -0.23, "mean_absolute_difference_as_percent_of_the_mean_size": 1.4, "mean_absolute_difference_in_changes_between_members_as_percent_of_their_mean_size": 8.4}, "PBE0-D4 against rev-vdW-DF2": {"on_each_member's_sign": {"agree": 10, "disagree": 0}, "on_each_pair's_order": {"agree": 36, "disagree": 4, "too_close_to_tell": 5}, "mean_difference": -9.82, "mean_absolute_difference_as_percent_of_the_mean_size": 10.9, "mean_absolute_difference_in_changes_between_members_as_percent_of_their_mean_size": 22.6}}}, {"quantity": "the temperature at which the crystal's vapour pressure is 133 Pa, in K", "methods_and_checks": ["Plane-wave PAW DFT in VASP 6.6.1, at 520 eV, without spin–orbit coupling. rev-vdW-DF2 relaxed the crystal, with its cell and in its starting symmetry unless a mode at Γ proved clearly unstable, and the free molecule. r²SCAN-D4, r²SCAN+rVV10 and, in all but the dearest crystals, PBE0-D4 are single points on those structures. The compound is taken to stay this crystal and to evaporate whole: melting, other crystal forms, the loss of a ligand and decomposition weren't calculated, so a value doesn't show that it can be sublimed. Every method shares rev-vdW-DF2's harmonic vibrations. The crystal has no thermal expansion or disorder, which overstates the entropy of sublimation and the pressure. The gas is ideal, with one conformer and any mirror image. Above its melting point the real pressure is the liquid's, which is lower. In a check against measurements, rev-vdW-DF2 met our marks for enthalpies and temperatures, but missed our mark for changes between like compounds. They're mostly halides, carbonyls, cyclopentadienyls and β-diketonates, with no amide or alkoxide. Some vibrations, single points and gases' shapes were redone after its first scores. On 69 measured crystals the enthalpy's mean error was 13% in rev-vdW-DF2, 13% in r²SCAN-D4, 19% in r²SCAN+rVV10 and 11% in PBE0-D4, with biases of +8%, +3%, +17% and +3%. Part of that is the measurements', as two of one compound differ by 13% on average, in the 39 that have several. In rev-vdW-DF2 the change between 92 like pairs was off by 14 kJ/mol (81% of its mean size), with the right sign in 40 of the 53 changes of 10 kJ/mol or more. On 29, the kelvins at which a measured pressure is reached were off by 8%, 12%, 8% and 12%, in that order of methods, and the pressures by a mean 1.0, 1.6, 1.0 and 1.7 powers of ten. For the 16 metal-organics, hypothetical packings included, log10 of the calculated pressure over the measured one averaged +1.2, +1.9, +0.1 and +2.4, and 9 M(acac)3's entropies of sublimation were 12 to 20% too high, which r²SCAN+rVV10's high enthalpies offset. Hypothetical packings were off by 24% in 25 enthalpies and 15% in 6 temperatures, in rev-vdW-DF2. The worst temperature, ZrBr4's, was off by -44%."], "members": [{"member": "CH8BN ([BH3-][NH2+]C) in Pnma, COD 4103909", "rev-vdW-DF2": 381.0, "r²SCAN-D4": 359.0, "r²SCAN+rVV10": 379.0, "PBE0-D4": 355.0}, {"member": "C2H10BN ([BH3-][NH+](C)C) in P2_1/c, COD 4103910", "rev-vdW-DF2": 346.0, "r²SCAN-D4": 318.0, "r²SCAN+rVV10": 338.0, "PBE0-D4": 320.0}, {"member": "C3H12BN ([BH3-][N+](C)(C)C) in R3m, COD 4103911", "rev-vdW-DF2": 313.0, "r²SCAN-D4": 285.0, "r²SCAN+rVV10": 315.0, "PBE0-D4": 273.0}, {"member": "C3H12BN ([BH3-][NH2+]CCC) in P2_1/c, COD 2221937", "rev-vdW-DF2": 401.0, "r²SCAN-D4": 366.0, "r²SCAN+rVV10": 391.0, "PBE0-D4": 363.0}, {"member": "B3N3H6 (B1NBNBN1) in P4_32_12, COD 1535366", "rev-vdW-DF2": 233.0, "r²SCAN-D4": 223.0, "r²SCAN+rVV10": 249.0, "PBE0-D4": 210.0}, {"member": "B3N3H12 ([BH2-]1[NH2+][BH2-][NH2+][BH2-][NH2+]1) in Pbcm, COD 4331381", "rev-vdW-DF2": 491.0, "r²SCAN-D4": 461.0, "r²SCAN+rVV10": 489.0, "PBE0-D4": 460.0}, {"member": "C4H16B2N2 (C[N+]1(C)[BH2-][N+](C)(C)[BH2-]1) in P-1, COD 4114004", "rev-vdW-DF2": 289.0, "r²SCAN-D4": 255.0, "r²SCAN+rVV10": 292.0, "PBE0-D4": 243.0}, {"member": "C7H16BN ([BH3-][N+]12CCC(CC1)CC2) in P2_13, COD 7005374", "rev-vdW-DF2": 388.0, "r²SCAN-D4": 343.0, "r²SCAN+rVV10": 385.0, "PBE0-D4": 334.0}, {"member": "C9H20BN ([BH3-][N+]12CCCCC1CCCC2) in Pnma, COD 2010244", "note": "One k-point may be too few for the crystal's vibrations (its gap is 5.6 eV, and their cell has forces of up to 0.05 eV/Å), so the entropy and its lowest modes are less sure.", "rev-vdW-DF2": 377.0, "r²SCAN-D4": 332.0, "r²SCAN+rVV10": 379.0, "PBE0-D4": 319.0}, {"member": "C8H24B2N2 (CC(C)(C)[NH+]1[BH2-][NH+](C(C)(C)C)[BH2-]1) in Pbca, COD 4083707", "rev-vdW-DF2": 371.0, "r²SCAN-D4": 316.0, "r²SCAN+rVV10": 365.0, "PBE0-D4": 299.0}], "agreement": {"margin": 5.0, "all methods": {"on_each_member's_sign": {"agree": 10, "disagree": 0}, "on_each_pair's_order": {"agree": 41, "disagree": 2, "too_close_to_tell": 2}}, "r²SCAN-D4 against rev-vdW-DF2": {"on_each_member's_sign": {"agree": 10, "disagree": 0}, "on_each_pair's_order": {"agree": 42, "disagree": 1, "too_close_to_tell": 2}, "mean_difference": -33.2, "mean_absolute_difference_as_percent_of_the_mean_size": 9.2, "mean_absolute_difference_in_changes_between_members_as_percent_of_their_mean_size": 18.8}, "r²SCAN+rVV10 against rev-vdW-DF2": {"on_each_member's_sign": {"agree": 10, "disagree": 0}, "on_each_pair's_order": {"agree": 44, "disagree": 0, "too_close_to_tell": 1}, "mean_difference": -0.8, "mean_absolute_difference_as_percent_of_the_mean_size": 1.5, "mean_absolute_difference_in_changes_between_members_as_percent_of_their_mean_size": 10.2}, "PBE0-D4 against rev-vdW-DF2": {"on_each_member's_sign": {"agree": 10, "disagree": 0}, "on_each_pair's_order": {"agree": 41, "disagree": 2, "too_close_to_tell": 2}, "mean_difference": -41.4, "mean_absolute_difference_as_percent_of_the_mean_size": 11.5, "mean_absolute_difference_in_changes_between_members_as_percent_of_their_mean_size": 23.7}}}]}